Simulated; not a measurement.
{"formula": "Pd2PuO6", "space_group": "P-31m", "property": "relaxed structure and formation energy", "method": {"name": "r²SCAN", "program": "dft", "known_error": "On compounds of Pa to Cm in our tests, with or without rVV10, it missed over 50 measured formation enthalpies by 0.07 to 0.08 eV per atom and 147 volumes by 2.2% on average."}, "notes": ["A learned potential took the relaxation's first steps, and DFT finished it. No distortion of lower symmetry was looked for, except any that an order of spins or orbitals brings, so the crystal may be unstable against one.", "The values with spin–orbit coupling rest on a further run, with no atom moved and the spins started along c. All the others leave it out. With Pa to Cm we haven't tested the coupling's effect on the formation energy against measurement, and it can differ much between functionals and between programs.", "The hull is built from a list of measured and predicted phases of these elements, in the same method. Most of those were relaxed by a learned potential and then loosely by DFT, which in a few left the potential's cell as it was.", "In our tests the cohesive energies of 22 transition metals missed by 0.4 eV per atom on average, and a compound carries its elements' errors in proportion.", "In our tests the cohesive energies of Th to Cm missed by up to 1 eV per atom.", "The density takes Pu's mass number as 244.", "Our list of phases has no other structure of this formula, so none was compared.", "A partly filled 5f shell has several states in r²SCAN, and a calculation can end in one that is up to 0.1 eV per atom above the lowest, with another gap and another ranking of the magnetic orders.", "The moments on plutonium are the spins alone, without the orbital moment, which opposes the spin and is usually as large or larger. The real moments on plutonium, and their order, may be quite different, or they may vanish.", "Plutonium has no stable isotope, so this crystal is radioactive.", "Its gap is called direct or indirect in the zone of the magnetic cell, which is twice as large as the crystal's primitive cell and folds its bands. r²SCAN puts the filled 5f levels of plutonium too high and the empty ones too low, so the real gap may be much wider than r²SCAN's, as it was by 1.5 to 2 eV in our tests of three dioxides.", "r²SCAN can choose the wrong magnetic order, or give one to a crystal that really has none."], "structure": {"cell": {"a": 5.14, "c": 4.8}, "sites": [["Pd", "2c", "1/3", "2/3", 0], ["Pu", "1b", 0, 0, 0.5], ["O", "6k", 0.3511, 0, 0.2275]], "relaxed_in": "r²SCAN", "before_relaxation": {"source": "a calculated one from the Alexandria database", "space_group": "P-31m", "cell": {"a": 5.241, "c": 4.683}, "sites": [["Pd", "2c", "1/3", "2/3", 0], ["Pu", "1b", 0, 0, 0.5], ["O", "6k", 0.3424, 0, 0.2379]]}}, "values": {"formation_energy_eV_per_atom": -1.478, "energy_above_hull_meV_per_atom": 15, "cohesive_energy_eV_per_atom": 4.64, "band_gap_eV": 0.98, "gap_is_direct": false, "least_direct_gap_eV": 1.22, "density_g_per_cm3": 8.36, "volume_Å3_per_atom": 12.2, "magnetic_order": "antiferromagnetic", "kind_of_order_is_decided_in_this_method": true, "net_moment_μB_per_formula_unit": 0.0, "formation_energy_with_spin_orbit_eV_per_atom": -1.502, "band_gap_with_spin_orbit_eV": 1.0, "dimensions_of_bonding": 3, "is_polar": false, "nearest_neighbours_Å": {"Pd–O": 1.99, "Pu–O": 2.23}, "neighbours": {"Pd": "6 O at 1.99 Å [PdO₆ octahedron, angles 84 to 93°]", "Pu": "6 O at 2.23 Å [PuO₆ octahedron]", "O": "2 Pd at 1.99 Å (96° apart) and 1 Pu at 2.23 Å"}, "shortest_distances_of_other_pairs_Å": {"Pd–Pd": 2.97, "Pd–Pu": 3.82}, "lowest_mixture_of_other_formulas": [{"formula": "PdO2", "space_group": "Pnnm", "share_of_atoms": 0.667, "formation_energy_eV_per_atom": -0.449, "structure_is_by_analogy": true}, {"formula": "PuO2", "space_group": "Fm-3m", "share_of_atoms": 0.333, "formation_energy_eV_per_atom": -3.581, "structure_is_from": "the Materials Project"}], "energy_above_that_mixture_meV_per_atom": 15}, "notes_on_the_results": {"notes": ["Through its 6 O, Pd shares edges with 3 Pd, and corners with 6 Pu. Through its 6 O, Pu shares corners with 12 Pd.", "The formation energy is relative to fcc Pd (ferromagnetic in r²SCAN, unlike the real metal; the moments lower that metal by about 10 meV per Pd atom), distorted δ-Pu (not its usual form, antiferromagnetic in r²SCAN, unlike the real metal) and O₂ molecules."]}, "run_times": {"relaxation_and_ground_state": ["The learned potential PET-OMat, first guess at the structure, which DFT may not use (9 atoms): 8 s on 4 vCPUs (Intel Xeon).", "r²SCAN single point, 8 runs (spin-polarised): from 15 s (9 atoms, 5×5×5 k-mesh, light settings) to 84 s (9 atoms, 8×8×8 k-mesh) on 4 vCPUs (Intel Xeon), summing to 5.0 min.", "r²SCAN single point, 4 runs (spin-polarised): from 11 s (18 atoms, 256 k-points) to 42 s (36 atoms, 48 k-points, light settings) on 16 vCPUs, summing to 84 s.", "r²SCAN relaxation (9 atoms, 6×6×6 k-mesh, spin-polarised, 7 steps): 47 s on 16 vCPUs (Intel Xeon).", "r²SCAN single point with band energies, 2 runs (18 atoms, 256 k-points, spin-polarised): 32 s (bands at 21 k-points) and 42 s (bands at 73 k-points) on 16 vCPUs (Intel Xeon).", "r²SCAN single point with band energies (18 atoms, 75 k-points, bands at 12 k-points, spin-polarised): 87 s on 4 vCPUs (Intel Xeon).", "r²SCAN+SOC single point with band energies (18 atoms, 75 k-points, bands at 12 k-points): 1.9 min on 16 vCPUs (Intel Xeon).", "Together these used 1.8 vCPU-hours."]}}